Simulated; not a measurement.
{"formula": "SnS2", "space_group": "Fd-3m", "property": "point defect", "of": {"defect": "Al on Sn's site"}, "method": {"name": "r²SCAN supercell at one k-point, searched from several starting structures in PBEsol, corrected for its size, and set against HSE06's band edges", "program": "VASP 6.6.1, with our DFT code for the band edges and the permittivity, and pydefect 0.10.1 for the correction", "known_error": "Twenty-four acceptors' levels were 0.26 eV from measured ones on average, and mostly too deep, and localised holes were up to 0.8 eV too deep; formation energies were 0.5 eV off for Schottky and Frenkel pairs, nearly all in halides, and a like calculation of neutral oxygen vacancies was 0.8 eV off."}, "notes": ["Charges from +1 to −1 were calculated, in a supercell of 48 atoms whose images lie 10.4 Å apart. There, at one mean-value k-point, away from Γ, VASP relaxed eleven defect structures with PBEsol, and then, with r²SCAN, the best at each charge that the defect held. A relaxation stops, often at its first step in the second functional, once it is predicted to gain under 4 meV more in the first or 8 meV in the second, and that gain is counted. One that runs out of steps may have up to 50 meV left. The size correction (after Kumagai and Oba) uses a static permittivity of 12.6.", "The remaining notes are on the crystal's structure and ground state.", "The gap in r²SCAN is typically 20 to 30% too narrow, by our tests."], "caution": "Some of these results are doubtful; see the notes after them.", "values": {"host_band_gap_eV": 2.08, "stable_charges": [1, 0, -1], "transition_levels": [{"charges": "+1/0", "above_valence_band_eV": null, "below_conduction_band_eV": null}, {"charges": "0/-1", "above_valence_band_eV": 0.71, "below_conduction_band_eV": 1.36, "kind": "hole localised at the defect"}], "formation_energy_with_fermi_level_at_valence_band_top_eV": {"+1": 0.68, "0": 1.18, "-1": 1.89}, "formation_energy_with_fermi_level_in_mid_gap_eV": 0.85, "growth_for_these_energies": {"favours_the_defect": "most", "chemical_potentials_from_elements_at_0_K_eV": {"Al": -3.11, "Sn": -1.46}, "in_equilibrium_with": ["elemental S", "solid Al₂S₃ from the Materials Project"]}, "unpaired_electrons": {"+1": 0, "0": 1, "-1": 0}, "capture_of_a_carrier": {"charge_before": 0, "captures": "electron", "zero_phonon_line_eV": 1.36, "relaxation_energy_eV": 0.69, "mean_phonon_energy_meV": 30, "huang_rhys_factor": 23.1, "classical_barrier_to_nonradiative_capture_eV": 0.16, "emission_peak_if_radiative_eV": 0.67, "emission_width_at_300_K_eV": 0.47}}, "structure": {"origin_choice": 2, "cell": {"a": 10.44}, "sites": [["Sn", "16c", 0, 0, 0], ["S", "32e", 0.2469, 0.2469, 0.2469]], "relaxed_in": "r²SCAN", "starting_structure": "a calculated one from the Materials Project"}, "ground_state": {"method": "r²SCAN", "program": "our DFT code", "energy_above_hull_meV_per_atom": 0, "magnetic_order": "none"}, "notes_on_the_results": {"notes": ["Aligned by the mean electrostatic potential, HSE06's valence-band top lies 0.36 eV below r²SCAN's, and its conduction-band bottom 0.18 eV above r²SCAN's, whose gap is 1.54 eV with the supercell's settings. These values leave out spin–orbit coupling, which hardly changes the ground state's gap. Unless it is said below, a deep level stays put while those edges move, so its depth changes by that edge's shift.", "The level (+1/0) isn't settled, since if the localised hole comes out too deep, it comes out too near the valence band. The crossing (+1/−1) doesn't depend on that, and lies 0.60 eV above the valence-band top. At the level (0/−1) the hole is localised on a pair of S that were 3.48 Å apart. Its energy is taken from the orbital that it empties, in the distorted cell with that orbital filled, since r²SCAN would spread it out, and moves with the valence-band top from r²SCAN to HSE06.", "At a charge of −1, it has 6 S at 2.47 Å, where Sn had 6 S at 2.58 Å. At a charge of +1, it has 6 S at 2.30 to 2.55 Å, where Sn had 6 S at 2.58 Å, and lies 0.5 Å off the site, and 2 S atoms have moved 0.7 Å towards the defect's site, and two S have formed a bond of 2.17 Å. At a charge of 0 the defect has the localised hole. It is shared by two S, which close from 3.48 to 3.15 Å and hold 40% of its orbital each.", "At a charge of 0 the defect can capture an electron from the conduction-band bottom, which frees 1.36 eV. The atoms then move, by 3.4 amu^½ Å in mass-weighted distance, and give 0.69 eV to phonons, so the emission peaks at 0.67 eV. Of that relaxation, 0.16 eV is the correction for the cell's size, mostly for the ions' polarisation beyond it. The motion and its forces are only those within the cell. By the forces that set off that motion, the phonons' mean energy is 30 meV, and so the Huang–Rhys factor is 23. That makes the band 0.34 eV wide at half its height in the cold, and 0.47 eV at 300 K. The two states' parabolas cross 0.16 eV up, which is the classical barrier to capture without light. Any error in HSE06's gap passes into these energies. Stiff modes rule the phonons' mean energy, so the Huang–Rhys factor is a lower bound. In our tests in GaN, this method's emission peaks were 0.15 to 0.9 eV too low.", "These numbers aren't settled, and are only for information. Counted from the valence-band top, the runs put the level (+1/0) at 0.49 eV.", "With the Fermi level less than 0.19 eV below the conduction-band bottom its energy is below zero, so it would form until it had pushed the Fermi level back.", "The charge 0 is stable by only 0.11 eV, which is within this method's error, so it may not be stable at all. This Al has no valence electron left to give once the defect's charge is −1, so at +1 the further holes are on the host's atoms. Only the nearest neighbours are listed, so longer bonds may be left out.", "Another form of this crystal is 4 meV per atom lower, so this one may be unstable to a distortion that this supercell can't hold."]}, "run_times": {"this_property": ["Our DFT code, HSE06 single point (12 atoms, 3×3×3 k-mesh): 15 s on 16 vCPUs (AMD EPYC).", "Our DFT code, HSE06 single point with band energies (12 atoms, 3×3×3 k-mesh, bands at 1 k-point): 16 s on 16 vCPUs (AMD EPYC).", "Our DFT code, r²SCAN single point with band energies (12 atoms, 4×4×4 k-mesh, bands at 4 k-points): 7 s on 4 vCPUs (Intel Xeon 6975P-C).", "Our DFT code, r²SCAN DFPT Γ-point phonons, permittivity and Born charges with their ground state (12 atoms, 4×4×4 k-mesh, further k-points of its own for the field's response): 62 s on 4 vCPUs (Intel Xeon 6975P-C).", "pydefect, finite-size charge corrections, 16 runs: 2 to 4 s each on 4 vCPUs, summing to 39 s.", "Its runs, timed or not, include those on the perfect crystal, and any on an element, but not those behind its hull of competing phases."]}}